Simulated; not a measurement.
{"formula": "Nb12Ga3Si", "space_group": "Pmmm", "property": "relaxed structure and formation energy", "method": {"name": "r²SCAN", "program": "dft", "known_error": "On alloys and other crystals with few anions or none in our tests, it missed measured formation enthalpies by 0.05 eV per atom and volumes by 1.5% on average. Its competing phases and elements may have used any of our builds. Put on one zero, their energies agreed within 0.13 meV per atom in nine of ten, but about one magnetic run in fifty ended in another state."}, "notes": ["A learned potential took the relaxation's first steps, and DFT finished it. No distortion of lower symmetry was looked for, except any that an order of spins or orbitals brings, so the crystal may be unstable against one.", "The hull is built from a list of measured and predicted phases of these elements, in the same method. Most of those were relaxed by a learned potential and then loosely by DFT, which in a few left the potential's cell as it was.", "In our tests the cohesive energies of 22 transition metals missed by 0.4 eV per atom on average, and a compound carries its elements' errors in proportion.", "The states at the Fermi level are averaged over about 0.1 eV.", "A label such as Nb1 counts that element's sites, in the structure's order.", "The formation energy is relative to bcc Nb, α-Ga and diamond Si.", "Our list of phases has no other structure of this formula, so none was compared."], "values": {"formation_energy_eV_per_atom": -0.277, "energy_above_hull_meV_per_atom": 63, "cohesive_energy_eV_per_atom": 5.93, "band_gap_eV": 0.0, "states_at_fermi_level_per_eV_per_atom": 1.42, "unenhanced_sommerfeld_coefficient_mJ_per_K2_per_mol_of_atoms": 3.35, "density_g_per_cm3": 8.24, "volume_Å3_per_atom": 17.03, "magnetic_order": "none", "dimensions_of_bonding": 3, "is_polar": false, "nearest_neighbours_Å": {"Nb–Nb": 2.51, "Nb–Si": 2.83, "Nb–Ga": 2.87}, "neighbours": {"Nb1 and Nb3": "10 Nb (2 at 2.55 to 2.62 and 8 at 3.14 to 3.20 Å) and 4 Ga at 2.87 to 2.88 Å", "Nb2 and Nb4": "10 Nb (2 at 2.51 to 2.63 and 8 at 3.11 to 3.15 Å), 2 Si at 2.86 Å and 2 Ga at 2.89 Å", "Nb5": "10 Nb (2 at 2.53 to 2.61 and 8 at 3.11 to 3.20 Å), 1 Si at 2.83 Å and 3 Ga (2 at 2.88 and 1 at 2.91 Å)", "Ga1 and Ga2": "12 Nb at 2.87 to 2.91 Å [icosahedron]", "Si": "12 Nb (4 at 2.83 and 8 at 2.86 Å) [icosahedron]"}, "lowest_mixture_of_other_formulas": [{"formula": "Nb3Ga2", "space_group": "P4/mbm", "share_of_atoms": 0.391, "formation_energy_eV_per_atom": -0.449, "structure_is_from": "the Materials Project"}, {"formula": "Nb", "share_of_atoms": 0.359}, {"formula": "Nb5GaSi2", "space_group": "I4/mcm", "share_of_atoms": 0.25, "formation_energy_eV_per_atom": -0.658, "structure_is_from": "Alexandria"}], "energy_above_that_mixture_meV_per_atom": 63}, "structure": {"cell": {"a": 5.144, "b": 5.142, "c": 10.304}, "sites": [["Nb", "2i", 0.2488, 0, 0], ["Nb", "2j", 0.2558, 0, 0.5], ["Nb", "2r", 0, 0.5, 0.124], ["Nb", "2r", 0, 0.5, 0.3778], ["Nb", "4v", 0.5, 0.2537, 0.2544], ["Ga", "1f", 0.5, 0.5, 0], ["Ga", "2q", 0, 0, 0.2502], ["Si", "1h", 0.5, 0.5, 0.5]], "relaxed_in": "r²SCAN", "before_relaxation": {"source": "a guess, made by putting other elements into a known structure and scaling its cell", "space_group": "Pmmm", "cell": {"a": 5.168, "b": 5.172, "c": 10.327}, "sites": [["Nb", "2i", 0.2509, 0, 0], ["Nb", "2j", 0.251, 0, 0.5], ["Nb", "2r", 0, 0.5, 0.1244], ["Nb", "2r", 0, 0.5, 0.3751], ["Nb", "4v", 0.5, 0.2504, 0.2502], ["Ga", "1f", 0.5, 0.5, 0], ["Ga", "2q", 0, 0, 0.2502], ["Si", "1h", 0.5, 0.5, 0.5]]}}, "notes_on_the_results": {"notes": ["No lower state came from starting with parallel or opposed spins."]}, "run_times": {"relaxation_and_ground_state": ["The learned potential PET-MAD, first guess at the structure, which DFT may not use (16 atoms): 16 s on 4 vCPUs (AMD EPYC).", "r²SCAN single point, 2 runs (16 atoms): 17 s (48 k-points, spin-polarised) and 29 s (144 k-points, light settings) on 4 vCPUs.", "r²SCAN single point, 13 runs (16 atoms): from 10 s to 30 s (both of those: 144 k-points, spin-polarised, light settings) on 16 vCPUs, summing to 3.5 min.", "r²SCAN relaxation (16 atoms, 144 k-points, 6 steps): 10 s on 16 vCPUs (AMD EPYC).", "r²SCAN single point with band energies (16 atoms, 180 k-points, bands at 170 k-points): 21 s on 16 vCPUs (Intel Xeon).", "Together these used 68 vCPU-minutes."]}}